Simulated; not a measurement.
{"formula": "Dy4Ni2InGe4", "space_group": "C2/m", "property": "optical response and colour of a metal", "method": {"name": "r²SCAN", "program": "our DFT code", "known_error": "In our tests on 21 metals, its reflectance near 633 nm missed the measured one by 4 percentage points in the median, but by 19 to 28 in copper, TiN and AuAl₂, and in an earlier test by 38 in VN."}, "notes": ["The spectrum is that of independent particles, without local fields or spin–orbit coupling. The free electrons' damping isn't calculated, but taken as 0.1 eV. The transitions between bands are smeared by 0.1 eV, and their lifetimes, which would smooth peaks and dips, are left out.", "A reflectance is a flat surface's at normal incidence, and the colour is that of its mirror reflection in daylight. They and ε are means over polarisations. The film is free-standing and has that mean ε, and the sunlight is AM1.5G. The sphere is far smaller than the wavelength, and a value for a range is a mean over photon energy.", "The 4f electrons of Dy are held in the core, so every transition from or to them is missing.", "The lowest plasmon is taken as the first energy at which ε₁ rises through zero with an ε₂ under 2, or under 5 if that zero is sharp. The strongest peak of energy loss can lie far higher. Over 8 eV ε₁ often grazes zero, so the plasmon can be many eV wide, and another zero could have counted. Its energy hasn't been tested against measurement.", "The remaining notes are on the crystal's structure and ground state.", "Dy is calculated as trivalent, with its 4f electrons held in the core, so their moment and levels are left out. Its PAW file is pslibrary's, regenerated with an added f projector that was set by agreement with VASP."], "structure": {"cell": {"a": 15.429, "b": 4.217, "c": 7.008, "beta": 108.72}, "sites": [["Dy", "4i", 0.3445, 0, 0.0616], ["Dy", "4i", 0.4069, 0, 0.6077], ["Ni", "4i", 0.2155, 0, 0.6495], ["In", "2a", 0, 0, 0], ["Ge", "4i", 0.0645, 0, 0.6624], ["Ge", "4i", 0.2057, 0, 0.2773]], "relaxed_in": "r²SCAN", "starting_structure": "a measured one from the Crystallography Open Database"}, "values": {"unscreened_plasma_energy_of_free_electrons_eV": 2.55, "least_unscreened_plasma_energy_over_polarisations_eV": 2.15, "polarisation_of_plasmon_and_onset": "in the direction in which the crystal conducts best", "lowest_plasmon_eV": 15.31, "interband_onset_eV": null, "reflectance_percent": {"450 nm": 47, "550 nm": 50, "633 nm": 51, "650 nm": 51}, "permittivity_at_633_nm": {"ε1": 5.6, "ε2": 21}, "interband_ε2": {"0.5 eV": 33, "0.75 eV": 24, "1 eV": 26, "1.25 eV": 25, "1.5 eV": 22, "2 eV": 21, "3 eV": 15, "5 eV": 9.2}, "colour_CIELAB": {"L*": 76, "a*": 0, "b*": 3, "C*": 3}, "sunlight_absorbed_by_an_opaque_piece_percent": 49, "daylight_through_a_10_nm_film_percent": 23, "width_of_hyperbolic_range_eV": 0.0, "absorption_of_a_small_sphere_in_water_um2_per_um3": {"400 to 700 nm": 13, "700 to 1350 nm": 4.9}, "mean_interband_ε2_from_800_to_2500_nm": 25}, "ground_state": {"method": "r²SCAN", "program": "our DFT code", "energy_above_hull_meV_per_atom": 0, "magnetic_order_without_4f_moments": "none"}, "notes_on_the_results": {"notes": ["The free electrons' plasma energy is 2.55 eV (3.0 along b, 2.5 at 39° from a and 2.1 at 20° from c). The plasmon is given for light polarised in the direction in which the crystal conducts best. That polarisation's ε₁ first rises through zero at 0.73 eV, but with an ε₂ of 24 that is too damped to count as a plasmon. The lowest zero that is sharp, or has little loss, is the plasmon at 15.31 eV.", "For light polarised in the direction in which the crystal conducts best, the ε₂ of the transitions between bands is already over 1 at 0.3 eV, the lowest energy that is looked at, so no onset is given. A clear window, in which it stays under 1 just above the plasmon, is looked for only where the plasmon lies under 5 eV.", "At 633 nm, depending on the polarisation, the reflectance runs from 46 to 55%, a contrast of 9 points.", "The absorption of a small sphere of it in water has no strong, clear peak between 0.5 and 5 eV, but rises to 56 μm² per μm³ by 5 eV. The sphere's plasmon needs ε₁ near −3.5 and a small ε₂.", "From 3.01 eV to 5.36 eV, ε₁ is negative for one polarisation and positive for another, and that is the widest of several such stretches. But to count as hyperbolic it has to be larger in size than ε₂ in both, and no such range is 0.05 eV wide. Within that stretch it comes nearest at 4.28 eV, where ε is −2.3 + 11i at 35° from a and 2.0 + 10i along b."]}, "run_times": {"this_property": ["Our DFT code, r²SCAN single point with independent-particle optics (11 atoms, 288 k-points, 93 empty bands): 31 min on 16 vCPUs (AMD EPYC)."]}}